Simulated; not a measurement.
{"formula": "La3Pd2Ge4", "space_group": "C2/m", "property": "orbital make-up of the electronic states", "method": {"name": "r²SCAN, with Löwdin's projections of the states", "program": "our DFT code", "known_error": "In our tests on 61 crystals, our DFT code and VASP agreed within 0.05 eV on a centre and 1 point on a share nine times in ten, but another choice of orbitals often changes a share by 10 to 60% of itself, and typically moves a centre by 0.1 eV, or by 0.3 for an early metal's d and 0.7 for a metal's p."}, "notes": ["Our DFT code projects the states on free atoms' orbitals, made orthogonal by Löwdin's method, and our own script averages over energy, so counts and shares are approximate.", "A shell's centre is the mean energy of the middle 80% of its filled states, over all its element's atoms, and its marks are the means around their 10% and 90% points. Its count includes its share of the bonds, so a formally empty shell has one too.", "Energies are from the Fermi level, and states are counted down to −12 eV, or −17 for La 5d, Ge 4s and Ge 4p. A shell may have gaps between its marks, so its centre is a mean and needn't be a level. Weight in a distant band can pull a mark far out, and the centre too.", "Densities of states are of both spins, and are converged to about 5%, except beside narrow peaks and in dips. Those at the Fermi level are averaged over about 0.1 eV, so beside a steep edge they take in its tail.", "The rest of the states lies in shells that aren't named, such as most elements' outer s, or in no orbital, as between the atoms. Most metals' empty p shells aren't projected on, so their neighbours' counts and shares take in part of that weight.", "The d shell of La is wide enough to take in part of the neighbours' states, so its weight in the filled states and at the Fermi level can be too high.", "The f shell of La is empty in the free atom, so its count is mixed in from other states, and its weight in the filled states and at the Fermi level depends much on the projection."], "values": {"filled_shells": {"La 5d": {"electrons_per_atom": 2.0, "centre_eV": -2.21, "lower_mark_eV": -7.3, "upper_mark_eV": -0.3}, "La 4f": {"electrons_per_atom": 0.2, "centre_eV": -1.58, "lower_mark_eV": -4.8, "upper_mark_eV": -0.2}, "Pd 4d": {"electrons_per_atom": 9.2, "centre_eV": -3.27, "lower_mark_eV": -4.3, "upper_mark_eV": -1.8}, "Ge 4s": {"electrons_per_atom": 1.3, "centre_eV": -8.47, "lower_mark_eV": -10.2, "upper_mark_eV": -4.1}, "Ge 4p": {"electrons_per_atom": 2.9, "centre_eV": -2.43, "lower_mark_eV": -5.7, "upper_mark_eV": -0.4}}, "states_at_the_fermi_level_per_eV_per_atom": 0.5, "mean_states_per_eV_per_atom_in_ranges_from_the_fermi_level": {"−1.5 to 0 eV": 0.67, "−0.3 to 0 eV": 0.72, "0 to 0.3 eV": 0.34, "0 to 1.5 eV": 0.41}, "shares_at_the_fermi_level_percent": {"La 5d": 39, "Ge 4p": 38, "Pd 4d": 11, "La 4f": 5, "Ge 4s": 1, "the rest": 6}, "states_at_the_fermi_level_per_eV_per_atom_of_its_element": {"La 5d": 0.59, "La 4f": 0.068, "Pd 4d": 0.26, "Ge 4s": 0.014, "Ge 4p": 0.42}}, "structure": {"cell": {"a": 11.464, "b": 4.339, "c": 8.606, "beta": 101.47}, "sites": [["La", "2a", 0, 0, 0], ["La", "4i", 0.3351, 0, 0.3353], ["Pd", "4i", 0.3915, 0, 0.7206], ["Ge", "4i", 0.0526, 0, 0.385], ["Ge", "4i", 0.2775, 0, 0.9357]], "relaxed_in": "r²SCAN", "starting_structure": "a calculated one from the Alexandria database"}, "ground_state": {"method": "r²SCAN", "program": "our DFT code", "energy_above_hull_meV_per_atom": 1, "magnetic_order": "none"}, "notes_on_the_results": {"notes": ["Within 1.5 eV of the Fermi level the density of states, per eV and atom and averaged over about 0.1 eV, is highest (0.76) at −0.75 eV. Within 1.5 eV of the Fermi level it is lowest (0.28) at +0.30 eV."]}, "run_times": {"this_property": ["Our DFT code, r²SCAN single point with density of states (9 atoms, 405 k-points, 2,048-point k-mesh for the density of states): 52 s on 16 vCPUs (AMD EPYC)."]}}